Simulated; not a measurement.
{"formula": "K2Mg2Ge2O7", "space_group": "P-31m", "property": "electric field gradients and quadrupole couplings", "method": {"name": "r²SCAN", "program": "dft", "known_error": "In our tests on 74 crystals, 83 quadrupole couplings of various elements lay typically 10% from the measured ones, and within 25% four times in five, though small ones can be far off."}, "notes": ["The gradients are for atoms at rest. Vzz is the tensor's principal value of largest size. A coupling is the size of eQVzz/h, for the isotope's tabulated quadrupole moment Q (Stone, IAEA, INDC(NDS)-0833, 2021). A site's number counts its element's sites in the structure's order.", "The remaining notes are on the crystal's structure and ground state.", "The gap in r²SCAN is typically 20 to 30% too narrow, by our tests."], "structure": {"cell": {"a": 5.198, "c": 6.774}, "sites": [["K", "2c", "1/3", "2/3", 0], ["Mg", "2d", "1/3", "2/3", 0.5], ["Ge", "2e", 0, 0, 0.2673], ["O", "1a", 0, 0, 0], ["O", "6k", 0.3287, 0, 0.3241]], "relaxed_in": "r²SCAN", "starting_structure": "a guess, made by putting other elements into another crystal's structure, and relaxing or resizing it with learned potentials"}, "values": {"sites": {"K": {"Vzz_1e21_V_per_m2": -4.68, "asymmetry": 0.0, "isotope": "39K", "quadrupole_coupling_size_MHz": 6.83, "highest_NQR_line_MHz": 3.41}, "Mg": {"Vzz_1e21_V_per_m2": 0.09, "asymmetry": 0.0, "Vzz_axis": "along c", "isotope": "25Mg", "quadrupole_coupling_size_MHz": 0.434, "highest_NQR_line_MHz": 0.13}, "Ge": {"Vzz_1e21_V_per_m2": 11.5, "asymmetry": 0.0, "isotope": "73Ge", "quadrupole_coupling_size_MHz": 54.7, "highest_NQR_line_MHz": 9.12}, "O1": {"Vzz_1e21_V_per_m2": 11.9, "asymmetry": 0.0, "isotope": "17O", "quadrupole_coupling_size_MHz": 7.38, "highest_NQR_line_MHz": 2.21}, "O2": {"Vzz_1e21_V_per_m2": 10.1, "asymmetry": 0.04, "isotope": "17O", "quadrupole_coupling_size_MHz": 6.22, "highest_NQR_line_MHz": 1.87}}}, "ground_state": {"method": "r²SCAN", "program": "dft", "energy_above_hull_meV_per_atom": 0, "magnetic_order": "none"}, "run_times": {"this_property": ["r²SCAN single point with electric field gradients (13 atoms, 294 k-points): 12 s on 4 vCPUs (Intel Xeon)."]}}